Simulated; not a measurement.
{"formula": "Ba2NiPaS5", "space_group": "Cmc2_1", "property": "altermagnetism and spin splitting", "method": {"name": "r²SCAN+rVV10", "program": "dft", "known_error": "Its classing of a given order agreed with a second analysis for all 137 antiferromagnets in our tests, so it is as sure as the calculated order and structure."}, "notes": ["The values leave out spin–orbit coupling.", "The remaining notes are on the crystal's structure and ground state.", "Few compounds of Pa have been made, so a missing competing phase is likelier than usual.", "The ground state's band edges weren't searched for again with spin–orbit coupling, so its gap with that may be too wide. The ground state's two gaps alone don't show whether spin–orbit coupling has inverted the bands.", "Without a U, the gap in r²SCAN+rVV10 of a compound with moments on an open d shell can be several times too narrow.", "With spin–orbit coupling a gap in r²SCAN+rVV10 is usually too narrow, unless the bands are inverted, so it needn't be nearer the real one than the gap without.", "r²SCAN+rVV10 can choose the wrong magnetic order, or give one to a crystal that really has none."], "structure": {"cell": {"a": 4.114, "b": 17.405, "c": 12.774}, "sites": [["Ba", "4a", 0, 0.1153, 0], ["Ba", "4a", 0, 0.1153, 0.3555], ["Ni", "4a", 0, 0.4337, 0.0851], ["Pa", "4a", 0, 0.19, 0.6794], ["S", "4a", 0, 0.0412, 0.6573], ["S", "4a", 0, 0.3061, 0.0407], ["S", "4a", 0, 0.3054, 0.3188], ["S", "4a", 0, 0.3392, 0.678], ["S", "4a", 0, 0.4995, 0.9304]], "relaxed_in": "r²SCAN+rVV10", "starting_structure": "a calculated one from the Alexandria database"}, "values": {"is_altermagnet": false, "largest_spin_moment_within_a_sphere_μB": 0.8, "best_other_order_less_best_altermagnet_meV_per_magnetic_atom": -36}, "ground_state": {"method": "r²SCAN+rVV10", "program": "dft", "energy_above_hull_meV_per_atom": 48, "magnetic_order": "antiferromagnetic"}, "notes_on_the_results": {"notes": ["In the calculated order, spins are opposed in all of the Ni–Ni pairs at 4.11 Å. The real crystal's pattern can be another.", "It isn't an altermagnet, since a translation takes one spin's atoms to the other's, which makes the two spins' bands the same at every k-point. Of the orders that were searched, the best altermagnet lies 36 meV per Ni higher. That compares the best order of each sort on the structure and k-points of the search's rougher runs, and so leaves out what each gains by relaxing."]}}